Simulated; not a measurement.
{"formula": "C10H20Cl2N2O2Si2", "space_group": "P2_1/c", "property": "relaxed structure and formation energy", "method": {"name": "r²SCAN+rVV10", "program": "dft", "known_error": "On molecular and organic crystals with hydrogen in our tests, none with a Hubbard U, it put 14 formation energies 0.1 eV per atom below their measured enthalpies, and made volumes 5% too small, on average. Its competing phases and elements may have used any of our builds. Put on one zero, their energies agreed within 0.13 meV per atom in nine of ten, but about one magnetic run in fifty ended in another state."}, "notes": ["The hull is built from a list of measured and predicted phases of these elements, in the same method. Most of those were relaxed by a learned potential and then loosely by DFT, which in a few left the potential's cell as it was.", "The formation energy leaves out zero-point energy, which matters with so much hydrogen.", "The cohesive energy is relative to free atoms, and not to free molecules.", "An organic compound can lie far above the hull and still keep, since its bonds change only over high barriers.", "The groups are judged by their atoms' distances, and leave out bonds to metals.", "A label such as H1 counts that element's sites, in the structure's order.", "Our list of phases has no other structure of this formula, so none was compared.", "In a crystal of molecules, the gap in r²SCAN+rVV10 was typically 35 to 45% narrower than by G₀W₀ in our tests."], "structure": {"cell": {"a": 7.044, "b": 9.097, "c": 11.717, "beta": 102.63}, "sites": [["N", "4e", 0.007, 0.1436, 0.0406], ["H", "4e", -0.0089, 0.129, 0.5173], ["H", "4e", 0.0995, 0.695, 0.8631], ["H", "4e", 0.2028, 0.6672, 0.6146], ["H", "4e", 0.1981, 0.2118, 0.3705], ["H", "4e", 0.2908, 0.603, 0.4937], ["H", "4e", 0.3562, 0.1343, 0.9045], ["H", "4e", 0.4448, 0.1948, 0.3646], ["H", "4e", 0.4163, 0.0559, 0.5468], ["H", "4e", 0.4452, 0.7112, 0.8927], ["H", "4e", 0.4336, 0.5444, 0.8119], ["Si", "4e", 0.2648, 0.1771, 0.6907], ["C", "4e", 0.0169, 0.2082, 0.5893], ["C", "4e", 0.1604, 0.06, 0.0788], ["C", "4e", 0.1692, 0.5947, 0.538], ["C", "4e", 0.3209, 0.2301, 0.8481], ["C", "4e", 0.4714, 0.1173, 0.6271], ["O", "4e", 0.3051, 0.1118, 0.1498], ["Cl", "4e", 0.1655, 0.5582, 0.2219]], "relaxed_in": "r²SCAN+rVV10", "before_relaxation": {"source": "a measured one from the Crystallography Open Database", "space_group": "P2_1/c", "cell": {"a": 7.137, "b": 9.126, "c": 11.96, "beta": 101.13}, "sites": [["N", "4e", 0.0088, 0.1423, 0.0417], ["H", "4e", 0.0056, 0.136, 0.527], ["H", "4e", 0.082, 0.6935, 0.8673], ["H", "4e", 0.1871, 0.6637, 0.602], ["H", "4e", 0.1887, 0.2222, 0.3582], ["H", "4e", 0.2736, 0.6066, 0.4962], ["H", "4e", 0.3389, 0.1467, 0.8883], ["H", "4e", 0.4095, 0.1952, 0.356], ["H", "4e", 0.4357, 0.0845, 0.5545], ["H", "4e", 0.4473, 0.716, 0.8758], ["H", "4e", 0.448, 0.5574, 0.8188], ["Si", "4e", 0.262, 0.1799, 0.6879], ["C", "4e", 0.0217, 0.2087, 0.5896], ["C", "4e", 0.1571, 0.0574, 0.0773], ["C", "4e", 0.1643, 0.5969, 0.5356], ["C", "4e", 0.3048, 0.2337, 0.8406], ["C", "4e", 0.4758, 0.1284, 0.6302], ["O", "4e", 0.2995, 0.1064, 0.1462], ["Cl", "4e", 0.1703, 0.5539, 0.2176]]}}, "values": {"formation_energy_eV_per_atom": -0.37, "energy_above_hull_meV_per_atom": 230, "cohesive_energy_eV_per_atom": 4.35, "band_gap_eV": 4.89, "gap_is_direct": false, "least_direct_gap_eV": 4.92, "density_g_per_cm3": 1.48, "volume_Å3_per_atom": 9.64, "magnetic_order": "none", "covalent_groups_of_non_metals_per_formula_unit": {"C10H20Cl2N2O2Si2": 1}, "dimensions_of_bonding": 0, "is_polar": false, "nearest_neighbours_Å": {"H–C": 1.09, "C–O": 1.26, "N–C": 1.32, "Si–C": 1.86, "Si–Cl": 2.31}, "neighbours": {"N": "3 C (1 at 1.32, 1 at 1.44 and 1 at 1.46 Å)", "H1, H2, H3, H4, H5, H6, H7, H8, H9 and H10": "1 C at 1.09 to 1.10 Å", "Si": "3 C (2 at 1.86 and 1 at 1.91 Å), 1 O at 2.01 Å and 1 Cl at 2.31 Å [SiC₃OCl trigonal bipyramid]", "C1": "2 H at 1.09 Å (108° apart), 1 N at 1.46 Å and 1 Si at 1.91 Å (N–C–Si 110°)", "C2": "1 O at 1.26 Å, 1 N at 1.32 Å (O–C–N 120°) and 1 C at 1.49 Å", "C3": "2 H at 1.10 Å (107° apart), 1 N at 1.44 Å and 1 C at 1.49 Å (N–C–C 114°)", "C4 and C5": "3 H at 1.09 Å and 1 Si at 1.86 Å", "O": "1 C at 1.26 Å and 1 Si at 2.01 Å (C–O–Si 112°)", "Cl": "1 Si at 2.31 Å"}, "lowest_mixture_of_other_formulas": [{"formula": "CH4", "space_group": "I-43m", "share_of_atoms": 0.526, "formation_energy_eV_per_atom": -0.258, "structure_is_from": "the Materials Project"}, {"formula": "NH4Cl", "space_group": "P-43m", "share_of_atoms": 0.158, "formation_energy_eV_per_atom": -0.706, "structure_is_from": "the Materials Project"}, {"formula": "C", "share_of_atoms": 0.158}, {"formula": "SiO2", "space_group": "P3_221", "share_of_atoms": 0.079, "formation_energy_eV_per_atom": -3.055, "structure_is_from": "the Materials Project"}, {"formula": "SiNCl", "space_group": "Pca2_1", "share_of_atoms": 0.079, "formation_energy_eV_per_atom": -1.423, "structure_is_from": "Alexandria"}], "energy_above_that_mixture_meV_per_atom": 230}, "measured": ["Measured at 120 K: a = 7.137 Å, b = 9.126 Å, c = 11.960 Å and β = 101.13° (Muhammad et al., Organometallics, 2011; COD 4063771). The relaxed volume is 4.2% smaller. In the measured cell, the relaxed fractional coordinates put every atom but H within 0.14 Å of its measured place, and every H within 0.31 Å. A measured place of H is often rough, above all where it was found with X-rays, which hardly see H and put it too near the atom that it is bonded to."], "notes_on_the_results": {"notes": ["DFT reaches this structure both by itself and after a learned potential has taken the relaxation's first steps. No distortion of lower symmetry was looked for, except any that an order of spins or orbitals brings, so the crystal may be unstable against one.", "The strongest bonds, judged by their lengths, form separate H₂₀Si₂C₁₀O₂N₂Cl₂ groups, and the shortest contact between those is H–H at 2.05 Å. Between atoms other than H it is N–Cl at 3.36 Å.", "The formation energy is relative to N₂ molecules, H₂ molecules, diamond Si, graphite, O₂ molecules and Cl₂ molecules.", "No moments survive from a start with parallel spins.", "The band gap is indirect, from Γ to the zone-boundary point k = (0.5, 0.5, −0.5). The least direct gap lies at a point near k = (0, 0.27, 0). Here k is in the reciprocal axes of the conventional cell."]}, "run_times": {"relaxation_and_ground_state": ["The learned potential PET-MAD, first guess at the structure, which DFT may not use (76 atoms): 41 s on 4 vCPUs (AMD EPYC).", "r²SCAN+rVV10 single point, 2 runs (76 atoms, spin-polarised): 11 s (18 k-points) and 16 s (12 k-points) on 16 vCPUs (AMD EPYC).", "r²SCAN+rVV10 relaxation, 4 runs (76 atoms): from 10 s (12 k-points, 3 steps) to 28 s (12 k-points, 13 steps) on 16 vCPUs (AMD EPYC), summing to 76 s.", "r²SCAN+rVV10 single point with band energies, 2 runs (76 atoms, 16 k-points): 33 s (bands at 35 k-points) and 38 s (bands at 47 k-points) on 16 vCPUs (Intel Xeon).", "Together these used 49 vCPU-minutes."]}}